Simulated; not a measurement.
{"formula": "NaOCN", "space_group": "R3m", "property": "elastic stiffness", "method": {"name": "r²SCAN, from the stresses under strains of about 1% with the atoms relaxed, at 0 K", "program": "dft", "known_error": "In our tests of r²SCAN on semiconductors and insulators without moments, the bulk modulus was typically 6% from the measured one (167 crystals), and the shear modulus 4%, mostly too high (57)."}, "notes": ["The constants are the independent ones, in Voigt's notation, with x along a and y in the plane of a and b.", "The remaining notes are on the crystal's structure and ground state.", "A real form can lie above another if it is made at high pressure or temperature. DFT can also misrank two forms, as r²SCAN puts rutile above anatase, and hcp Co above bcc.", "The gap in r²SCAN is typically 20 to 30% too narrow, by our tests."], "caution": "The crystal's structure or ground state is in some doubt; see the notes after the results.", "values": {"bulk_modulus_GPa": null, "shear_modulus_GPa": null, "young_modulus_GPa": null, "poisson_ratio": null, "elastically_stable": false, "elastic_constants_GPa": {"C11": 40.0, "C12": 14.5, "C13": 22.8, "C33": 102, "C44": -2.3, "C14": -1.4}, "density_g_per_cm3": 1.94}, "measured": ["Measured: density 1.937 g/cm³ (F5_1 type)."], "structure": {"cell": {"a": 3.581, "c": 15.058}, "sites": [["Na", "3a", 0, 0, 0], ["C", "3a", 0, 0, 0.4961], ["O", "3a", 0, 0, 0.577], ["N", "3a", 0, 0, 0.4176]], "relaxed_in": "r²SCAN", "starting_structure": "a calculated one from the Materials Project"}, "ground_state": {"method": "r²SCAN", "program": "dft", "energy_above_hull_meV_per_atom": 79, "magnetic_order": "none"}, "notes_on_the_results": {"notes": ["The crystal is mechanically unstable, and has no moduli: the strain ε₄ lowers its energy.", "The remaining notes are on the crystal's structure and ground state.", "The crystal lies 79 meV per atom above another structure of this formula, one from our own calculations in space group R-3c."]}, "run_times": {"this_property": ["r²SCAN relaxation in a fixed cell for the elastic constants, 5 runs (4 atoms, 320 k-points): from 6 s (2 steps) to 26 s (4 steps) on 4 vCPUs (Intel Xeon), summing to 75 s."]}}